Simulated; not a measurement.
{"formula": "Tl2ErYSe4", "space_group": "P2/m", "property": "relaxed structure and formation energy", "method": {"name": "r²SCAN+rVV10", "program": "our DFT code"}, "notes": ["A learned potential took the relaxation's first steps, and DFT finished it. No distortion of lower symmetry was looked for, except any that an order of spins or orbitals brings, so the crystal may be unstable against one.", "The values with spin–orbit coupling rest on a further run, with no atom moved. All the others leave it out. In our tests on six compounds, our DFT code and VASP differed by 0.01 eV per atom on average in the coupling's effect on the formation energy.", "The hull is built from a list of measured and predicted phases of these elements, in the same method. Most of those were relaxed by a learned potential and then loosely by DFT, which in a few left the potential's cell as it was.", "A label such as Tl1 counts that element's sites, in the structure's order.", "Our list of phases has no other structure of this formula, so none was compared.", "Er is calculated as trivalent, with its 4f electrons held in the core, so their moment and levels are left out. Its PAW file is pslibrary's, regenerated with an added f projector that was set by agreement with VASP.", "Holding 4f in the core leaves false steps in formation energy from one lanthanide to the next. The energy above the hull mostly cancels these steps. A frozen 4f shell overstates the lanthanides' contraction. In our r²SCAN tests against measured cells, insulators' volumes were typically 2% too large with Pr or Nd and 1 to 2% too small with Dy to Tm, against 0.5% too large with Y, La or Lu.", "The gap in r²SCAN+rVV10 is typically 20 to 30% too narrow, by our tests.", "With spin–orbit coupling a gap in r²SCAN+rVV10 is usually too narrow, so it needn't be nearer the real one than the gap without.", "Its values with spin–orbit coupling are our DFT code's without it, plus the changes that VASP finds in r²SCAN, since our DFT code can't add it with our PAW files that hold 4f electrons in the core."], "structure": {"cell": {"a": 7.13, "b": 4.116, "c": 8.054, "beta": 107.15}, "sites": [["Tl", "1a", 0, 0, 0], ["Tl", "1e", 0.5, 0.5, 0], ["Er", "1f", 0, 0.5, 0.5], ["Y", "1g", 0.5, 0, 0.5], ["Se", "2m", 0.2322, 0, 0.7044], ["Se", "2n", 0.2622, 0.5, 0.2944]], "relaxed_in": "r²SCAN+rVV10", "before_relaxation": {"source": "a calculated one from the Alexandria database", "space_group": "P2/m", "cell": {"a": 7.226, "b": 4.171, "c": 8.138, "beta": 107.2}, "sites": [["Tl", "1a", 0, 0, 0], ["Tl", "1e", 0.5, 0.5, 0], ["Er", "1f", 0, 0.5, 0.5], ["Y", "1g", 0.5, 0, 0.5], ["Se", "2m", 0.232, 0, 0.703], ["Se", "2n", 0.2631, 0.5, 0.296]]}}, "values": {"formation_energy_eV_per_atom": -1.604, "energy_above_hull_meV_per_atom": 0, "band_gap_eV": 1.41, "gap_is_direct": false, "least_direct_gap_eV": 1.52, "density_g_per_cm3": 7.21, "volume_Å3_per_atom": 28.23, "magnetic_order_without_4f_moments": "none", "formation_energy_with_spin_orbit_eV_per_atom": -1.571, "band_gap_with_spin_orbit_eV": 1.28, "least_direct_gap_with_spin_orbit_eV": 1.47, "dimensions_of_bonding": 3, "is_polar": false, "nearest_neighbours_Å": {"Er–Se": 2.84, "Y–Se": 2.86, "Tl–Se": 3.28}, "neighbours": {"Tl1": "6 Se at 3.28 Å [TlSe₆ octahedron, angles 77 to 103°]", "Tl2": "6 Se at 3.30 Å [TlSe₆ octahedron, angles 77 to 103°]", "Er": "6 Se at 2.84 Å [ErSe₆ octahedron]", "Y": "6 Se (4 at 2.86 and 2 at 2.87 Å) [YSe₆ octahedron]", "Se1": "2 Er at 2.84 Å, 1 Y at 2.87 Å and 3 Tl (1 at 3.28 and 2 at 3.30 Å)", "Se2": "1 Er at 2.84 Å, 2 Y at 2.86 Å and 3 Tl (2 at 3.28 and 1 at 3.30 Å)"}, "lowest_mixture_of_other_formulas": [{"formula": "TlErSe2", "space_group": "R-3m", "share_of_atoms": 0.5, "formation_energy_eV_per_atom": -1.601, "structure_is_from": "the Materials Project"}, {"formula": "TlYSe2", "space_group": "R-3m", "share_of_atoms": 0.5, "formation_energy_eV_per_atom": -1.608, "structure_is_from": "the Materials Project"}], "energy_above_that_mixture_meV_per_atom": 0}, "notes_on_the_results": {"notes": ["Through its 6 Se, Tl1 shares edges with 6 Tl, 4 Er and 2 Y, and corners with 6 Y. Through its 6 Se, Tl2 shares edges with 6 Tl, 2 Er and 4 Y, and corners with 6 Er. Through its 6 Se, Er shares edges with 6 Tl, 2 Er and 4 Y, and corners with 6 Tl. Through its 6 Se, Y shares edges with 6 Tl, 4 Er and 2 Y, and corners with 6 Tl.", "The formation energy is relative to hcp Tl, hcp Er (taken without spin, though weak 5d moments would lower that metal by about 20 meV per atom in r²SCAN with 4f frozen), hcp Y (ferromagnetic in r²SCAN+rVV10, unlike the real metal; the moments lower that metal by about 40 meV per Y atom) and trigonal Se.", "No moments survive from a start with parallel spins.", "The band gap is indirect, from the zone-boundary point k = (0, 0, 0.5) to a point near k = (0.5, 0.45, −0.5). The least direct gap lies at the zone-boundary point k = (0, 0, 0.5). Here k is in the reciprocal axes of the conventional cell.", "In VASP's r²SCAN, the gap with spin–orbit coupling is 1.33 eV, against 1.46 eV without it. Its band edges weren't searched for again with spin–orbit coupling, so its gap with that may be too wide."], "on_the_method": {"known_error": "On compounds with a large volume per atom in our tests, it missed measured formation enthalpies by 0.06 eV per atom and volumes by 1.7% on average. Its competing phases and elements may have used any of our builds. Put on one zero, their energies agreed within 0.13 meV per atom in nine of ten, but about one magnetic run in fifty ended in another state."}}, "run_times": {"relaxation_and_ground_state": ["The learned potential PET-OMat, first guess at the structure, which DFT may not use (8 atoms): 7 s on 4 vCPUs (AMD EPYC).", "Our DFT code, r²SCAN+rVV10 single point (8 atoms, 48 k-points, spin-polarised): 20 s on 4 vCPUs (Intel Xeon).", "Our DFT code, r²SCAN+rVV10 relaxation (8 atoms, 48 k-points, 6 steps): 33 s on 4 vCPUs (Intel Xeon).", "Our DFT code, r²SCAN+rVV10 relaxation (8 atoms, 168 k-points, 2 steps): 18 s on 16 vCPUs (Intel Xeon).", "Our DFT code, r²SCAN+rVV10 single point with band energies (8 atoms, 48 k-points, bands at 110 k-points): 5 s on 16 vCPUs (AMD EPYC).", "Our DFT code, r²SCAN+rVV10 single point with band energies, 2 runs (8 atoms, 48 k-points): 15 s (bands at 39 k-points) and 28 s (bands at 64 k-points) on 4 vCPUs (Intel Xeon)."]}}